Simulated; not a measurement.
{"formula": "AcSF", "space_group": "P4/nmm", "property": "electric field gradients and quadrupole couplings", "method": {"name": "r²SCAN", "program": "dft", "known_error": "In our tests on 74 crystals, 83 quadrupole couplings of various elements lay typically 10% from the measured ones, and within 25% four times in five, though small ones can be far off."}, "notes": ["The gradients are for atoms at rest. Vzz is the tensor's principal value of largest size. A coupling is the size of eQVzz/h, for the isotope's tabulated quadrupole moment Q (Stone, IAEA, INDC(NDS)-0833, 2021).", "We haven't compared a gradient at Ac with measurement, so the known error doesn't cover it.", "The values leave out spin–orbit coupling.", "The remaining notes are on the crystal's structure and ground state.", "The gap in r²SCAN is typically 20 to 30% too narrow, by our tests."], "structure": {"origin_choice": 2, "cell": {"a": 4.218, "c": 7.1}, "sites": [["Ac", "2c", 0.25, 0.25, 0.2299], ["S", "2c", 0.25, 0.25, 0.6566], ["F", "2a", 0.75, 0.25, 0]], "relaxed_in": "r²SCAN", "starting_structure": "a guess, made by putting other elements into another crystal's structure, and relaxing or resizing it with learned potentials"}, "values": {"sites": {"Ac": {"Vzz_1e21_V_per_m2": 3.63, "asymmetry": 0.0}, "S": {"Vzz_1e21_V_per_m2": -2.01, "asymmetry": 0.0, "Vzz_axis": "along c (towards a neighbouring Ac)", "isotope": "33S", "quadrupole_coupling_size_MHz": 3.38, "highest_NQR_line_MHz": 1.69}, "F": {"Vzz_1e21_V_per_m2": 0.46, "asymmetry": 0.0}}}, "ground_state": {"method": "r²SCAN", "program": "dft", "energy_above_hull_meV_per_atom": 0, "magnetic_order": "none"}, "notes_on_the_results": {"notes": ["By Löwdin's projections, S's p orbital along the axis of Vzz holds 1.58 electrons, and the two across it 1.54 each on average. These counts move charge from anions to cations, so they compare only between sites with like neighbours, and to about 0.03 electron. In our tests an imbalance of under 0.2 electron followed the gradient poorly."]}, "run_times": {"this_property": ["r²SCAN single point with electric field gradients (6 atoms, 294 k-points): 15 s on 4 vCPUs (Intel Xeon).", "r²SCAN single point (6 atoms, 294 k-points): 20 s on 4 vCPUs (Intel Xeon).", "Together these used 2.3 vCPU-minutes."]}}